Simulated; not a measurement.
{"formula": "Bi6HfO8(PO4)2", "space_group": "C2", "property": "second-order optical susceptibility", "method": {"name": "r²SCAN perturbation theory to third order, for the electrons at low frequency with the ions held", "program": "The DFT code, with our own scripts for the figures over directions", "known_error": "In our tests on 17 crystals with gaps over 1.5 eV in r²SCAN, a main entry was typically 15% from the one measured with infrared light and at worst 3 times it, in NaNO₂, and small entries were far rougher."}, "notes": ["The response has local fields but no excitons, and keeps r²SCAN's own gap, which is about 3.4 eV on its k-mesh, though a mesh can miss the band edges.", "d is half of χ⁽²⁾, in Voigt's notation with x along a, y along b and z normal to both. Symmetry, and Kleinman's at low frequency, gives the entries that aren't listed, and all change sign in the inverted crystal.", "A powder's d is Kurtz and Perry's root mean square over orientations, which ignores phase matching. The largest d is a size, without its sign.", "Miller's ratio is the powder's d over the cube of the mean linear susceptibility.", "Where a cation has a lone pair, as Pb, Bi and Sn can, r²SCAN can greatly overstate the polar distortion, as it did in PbTiO₃ and Sn₂P₂S₆.", "The tests that give the known error had no compound of Bi.", "The values leave out spin–orbit coupling.", "The remaining notes are on the crystal's structure and ground state.", "With spin–orbit coupling a gap in r²SCAN is usually too narrow, so it needn't be nearer the real one than the gap without."], "structure": {"cell": {"a": 15.581, "b": 5.458, "c": 11.429, "beta": 132.78}, "sites": [["Bi", "4c", 0.0089, 0, 0.3503], ["Bi", "4c", 0.1654, 0.4974, 0.6786], ["Bi", "4c", 0.1799, 0.5556, 0.0174], ["Hf", "2a", 0, 0.9827, 0], ["P", "4c", 0.1326, 0.4794, 0.2774], ["O", "2b", 0, 0.2493, 0.5], ["O", "2b", 0, 0.7638, 0.5], ["O", "4c", 0.0507, 0.6972, 0.166], ["O", "4c", 0.0683, 0.2427, 0.172], ["O", "4c", 0.1383, 0.4644, 0.4144], ["O", "4c", 0.1465, 0.7367, 0.8189], ["O", "4c", 0.1474, 0.2304, 0.8142], ["O", "4c", 0.1529, 0.9294, 0.058], ["O", "4c", 0.2486, 0.5017, 0.318]], "relaxed_in": "r²SCAN", "starting_structure": "a guess, made by putting other elements into another crystal's structure, and relaxing or resizing it with learned potentials"}, "values": {"powder_d_pm_per_V": 1.01, "largest_d_with_pump_and_harmonic_polarised_alike_pm_per_V": 1.59, "light_polarised_for_that_d": "at θ = 66° from z and φ = 91° from x", "d_pm_per_V": {"d22": -1.57, "d23": -0.87, "d16": -0.23, "d14": 0.02}, "refractive_indices_for_light_polarised": {"at θ = 84° from z and φ = 180° from x": 2.075, "along b": 2.172, "at θ = 6° from z and φ = 0° from x": 2.202}, "miller_ratio_pm_per_V": 0.021}, "ground_state": {"method": "r²SCAN", "program": "dft", "energy_above_hull_meV_per_atom": 0, "magnetic_order": "none"}, "notes_on_the_results": {"notes": ["The remaining notes are on the crystal's structure and ground state.", "Without spin–orbit coupling, a wide gap in r²SCAN of an oxide of Bi is typically within about 10% of the measured edge of absorption."]}, "run_times": {"this_property": ["r²SCAN DFPT Raman tensors and χ⁽²⁾ with their ground state (25 atoms, 18 k-points, 75-point k-mesh for the density and further k-points of its own for the field's response): 3.3 min on 16 vCPUs (Intel Xeon)."]}}